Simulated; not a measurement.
{"formula": "LiSrB3S6", "space_group": "Cc", "property": "Seebeck coefficient against doping and temperature", "of": {"carriers": "holes"}, "method": {"name": "Boltzmann equation at a constant relaxation time, on r²SCAN's bands with spin–orbit coupling", "program": "The DFT code and BoltzTraP2 26.3.1", "known_error": "In our only tests with gaps over 1 eV in r²SCAN, on three oxides and TiCoSb, whose gaps reach 2.2 eV, it fell short of all 14 measured coefficients, typically by a third."}, "notes": ["BoltzTraP2 interpolated the bands from 106 k-points that symmetry leaves distinct, and misses further points near the edges by about 1 meV.", "Each mass is that of one parabolic band with as many holes and the same conductivity or Seebeck coefficient.", "The values without an axis are for grains of all orientations side by side. In so low a symmetry the axes are the conductivity's principal ones, which are found anew at each doping and temperature.", "While one sign of carrier conducts, the coefficient depends on how the relaxation time changes with energy, and not on its length. The second set of values has scattering in proportion to the density of states, which in doped crystals missed measurements by more, nearly always falling short, and sometimes had the wrong sign.", "The highest power factor is sought among the dopings of 10¹⁷ to 10²¹ per cm³ that give the coefficient the carriers' own sign, and leave the Fermi level within 0.5 eV of the gap.", "Doping only moves the Fermi level in the static crystal's bands, which is crude at 10²¹ per cm³. Phonon drag and polarons are left out, and whether the crystal can be so doped or so heated isn't calculated.", "The remaining notes are on the crystal's structure and ground state.", "The gap in r²SCAN is typically 20 to 30% too narrow, by our tests."], "values": {"net_doping_per_cm3": [1e+18, 1e+19, 1e+20, 1e+21], "seebeck_coefficient_microvolt_per_K": {"300 K": [657, 458, 263, 75], "600 K": [715, 517, 318, 119], "900 K": [750, 552, 353, 155]}, "seebeck_coefficient_with_scattering_by_density_of_states_microvolt_per_K": {"300 K": [594, 397, 205, 42], "600 K": [677, 479, 281, 88], "900 K": [720, 522, 323, 126]}, "seebeck_coefficient_by_axis_microvolt_per_K": {"best conducting": {"300 K": [657, 459, 263, 70], "600 K": [708, 510, 311, 107], "900 K": [738, 539, 340, 138]}, "second": {"300 K": [660, 462, 266, 83], "600 K": [721, 523, 325, 126], "900 K": [754, 555, 357, 157]}, "third": {"300 K": [642, 444, 250, 86], "600 K": [745, 547, 351, 173], "900 K": [813, 615, 418, 232]}}, "conductivity_over_relaxation_time_1e18_per_ohm_m_s": {"300 K": [0.011, 0.11, 1.0, 7.5], "600 K": [0.0064, 0.064, 0.62, 4.8], "900 K": [0.0042, 0.042, 0.41, 3.3]}, "conductivity_over_relaxation_time_by_axis_1e18_per_ohm_m_s": {"best conducting": {"300 K": [0.02, 0.2, 1.9, 14], "600 K": [0.011, 0.11, 1.1, 8.4], "900 K": [0.0072, 0.071, 0.7, 5.6]}, "second": {"300 K": [0.01, 0.1, 0.97, 7.1], "600 K": [0.0062, 0.062, 0.6, 4.8], "900 K": [0.0041, 0.041, 0.4, 3.4]}, "third": {"300 K": [0.0024, 0.024, 0.23, 1.5], "600 K": [0.0015, 0.015, 0.15, 1.2], "900 K": [0.0012, 0.012, 0.12, 1.1]}}, "fermi_level_below_the_valence_band_top_eV": {"300 K": [-0.14, -0.08, -0.02, 0.07], "600 K": [-0.34, -0.22, -0.1, 0.04], "900 K": [-0.56, -0.38, -0.2, -0.01]}, "conductivity_mass_in_electron_masses": {"300 K": [2.6, 2.6, 2.7, 3.8], "600 K": [4.4, 4.4, 4.5, 5.9], "900 K": [6.8, 6.8, 6.9, 8.4]}, "seebeck_mass_in_electron_masses": {"300 K": [3.5, 3.5, 3.5, 2.6], "600 K": [2.8, 2.8, 2.7, 2.2], "900 K": [2.4, 2.4, 2.4, 2.1]}, "highest_power_factor_over_relaxation_time_1e10_W_per_m_K2_s": {"300 K": 8.6, "600 K": 9.0, "900 K": 8.7}, "doping_at_that_power_factor_per_cm3": {"300 K": 3e+20, "600 K": 4e+20, "900 K": 6e+20}, "seebeck_coefficient_at_that_power_factor_microvolt_per_K": {"300 K": 181, "600 K": 196, "900 K": 198}, "gap_of_these_bands_eV": 3.23}, "structure": {"cell": {"a": 15.004, "b": 8.747, "c": 7.938, "beta": 116.83}, "sites": [["Li", "4a", 0, 0.1065, 0], ["Sr", "4a", 0.1612, 0.3802, 0.4601], ["B", "4a", 0.2007, 0.0387, 0.8903], ["B", "4a", 0.3268, 0.3201, 0.9063], ["B", "4a", 0.4226, 0.0068, 0.9948], ["S", "4a", 0.0296, 0.392, 0.0381], ["S", "4a", 0.0872, 0.0488, 0.3564], ["S", "4a", 0.2043, 0.246, 0.8622], ["S", "4a", 0.3058, 0.0892, 0.4465], ["S", "4a", 0.3235, 0.4839, 0.343], ["S", "4a", 0.4422, 0.212, -0.0025]], "relaxed_in": "r²SCAN", "starting_structure": "a measured one from the Crystallography Open Database"}, "ground_state": {"method": "r²SCAN", "program": "dft", "energy_above_hull_meV_per_atom": 0, "magnetic_order": "none"}, "notes_on_the_results": {"notes": ["The bands have a gap of 3.23 eV, against a gap of 3.23 eV without spin–orbit coupling.", "Within 0.3 eV of their top, the valence bands have maxima at a point near k = (0.02, 0.6, −0.02) (2 valleys), at the zone-boundary point k = (1, 0, 0) (one valley, 0.16 eV lower), at a point near k = (0, 0.67, 0) (2 valleys, 0.27 eV lower) and at a point near k = (0.12, 0, 0.15) (2 valleys, 0.28 eV lower). Here k is in the reciprocal axes of the conventional cell. Valleys with a barrier of under 15 meV between them count as one."]}, "run_times": {"this_property": ["r²SCAN+SOC single point with band energies, 2 runs (22 atoms, 24 k-points): 52 s (bands at 32 k-points) and 1.9 min (bands at 110 k-points) on 16 vCPUs (AMD EPYC).", "BoltzTraP2, band interpolation and Boltzmann transport (22 atoms, 32 bands, 106 irreducible k-points): 7 s on 4 vCPUs (AMD EPYC).", "BoltzTraP2, band interpolation and search for valleys (22 atoms, 32 bands, 106 irreducible k-points): 3 s on 4 vCPUs (AMD EPYC).", "Together these used 44 vCPU-minutes."]}}